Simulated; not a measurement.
{"material": "amorphous Sb₂₄As₁₀Te₅₈Se₈", "nominal_atomic_percent": {"As": 10.0, "Sb": 24.0, "Se": 8.0, "Te": 58.0}, "how_its_cells_were_made": "A learned potential (a NEP) cooled 6 melts of about 100 atoms (starting temperature 1200 K) at 0.7 K/ps, under 0.3 GPa, and another, PET-MAD, annealed them. VASP, in r²SCAN+rVV10 without spin, then relaxed each glass's atoms and volume at 0 K. The melts were cooled under a load, which was chosen to bring six trial glasses near their measured densities. So fast a quench leaves more disorder than a real glass has, and the composition may really crystallise or unmix.", "remarks": ["Some of these results are doubtful; see the notes after them."], "cell": "Number 2 of 5. One cell's values scatter about the glass's.", "atoms_in_the_cell": {"As": 10, "Sb": 24, "Se": 8, "Te": 58}, "structure": {"method": "A learned potential's quench, last relaxed in r²SCAN+rVV10 by our DFT code.", "cubic_cell_side_angstrom": 15.093, "positions_angstrom": {"As": [[7.08, 4.84, 4.21], [11.95, 2.58, 5.98], [4.21, 8.2, 14.0], [5.34, 6.3, 9.73], [2.8, 8.34, 0.92], [10.99, 9.02, 11.74], [4.52, 5.84, 13.27], [9.48, 7.9, 13.37], [12.64, 4.78, 2.28], [3.61, 6.19, 1.82]], "Sb": [[11.78, 13.39, 6.43], [9.25, 4.12, 1.08], [3.75, 12.19, 9.72], [11.73, 14.21, 11.59], [6.97, 8.9, 3.57], [4.05, 13.43, 13.56], [1.77, 13.85, 3.08], [14.23, 10.43, 1.74], [7.19, 7.47, 7.24], [0.22, 12.48, 8.27], [0.37, 4.81, 8.89], [11.33, 13.0, 0.36], [6.64, 2.75, 7.98], [13.5, 6.76, 5.67], [7.8, 11.72, 6.4], [1.17, 2.5, 2.08], [14.37, 1.29, 10.79], [10.42, 9.12, 1.09], [8.02, 14.15, 9.31], [3.72, 10.48, 6.26], [15.02, 11.74, 13.1], [8.66, 5.89, 11.82], [13.38, 0.86, 4.53], [3.46, 2.97, 10.07]], "Se": [[6.39, 4.16, 10.25], [8.33, 6.27, 2.78], [6.59, 7.54, 11.38], [14.27, 4.47, 6.59], [9.84, 12.13, 4.59], [2.16, 5.58, 3.63], [11.92, 10.53, 14.57], [12.97, 14.35, 13.9]], "Te": [[5.15, 2.27, 0.36], [4.21, 3.32, 6.83], [2.43, 6.12, 7.29], [14.85, 6.36, 2.98], [5.13, 7.42, 5.31], [13.19, 12.96, 2.55], [6.97, 0.08, 0.5], [1.74, 10.22, 9.33], [1.28, 10.08, 3.6], [3.03, 6.25, 11.09], [4.49, 14.76, 3.52], [11.67, 6.42, 8.36], [13.05, 6.71, 12.26], [13.58, 11.06, 6.6], [0.67, 8.25, 6.62], [4.99, 11.25, 12.09], [8.42, 4.9, 6.66], [0.53, 7.84, 14.78], [9.33, 14.43, 3.57], [6.84, 11.02, 14.9], [0.98, 1.68, 4.77], [12.24, 9.0, 3.26], [1.72, 13.69, 11.91], [9.1, 8.82, 5.57], [4.95, 0.53, 9.74], [2.88, 4.58, 14.93], [2.56, 11.57, 1.59], [5.83, 0.32, 12.42], [1.35, 0.1, 0.65], [7.39, 4.52, 14.04], [9.31, 13.05, 12.63], [10.14, 12.33, 8.53], [13.99, 7.38, 9.64], [2.75, 2.09, 12.7], [13.17, 2.28, 1.82], [5.64, 11.46, 4.32], [1.12, 9.23, 12.35], [10.14, 8.6, 9.22], [9.64, 1.33, 9.3], [11.19, 4.65, 4.42], [13.29, 11.74, 10.92], [0.23, 3.22, 12.62], [4.15, 2.35, 3.02], [8.54, 11.34, 2.01], [11.18, 6.4, 14.75], [1.25, 1.72, 8.75], [12.57, 3.23, 9.76], [7.93, 2.61, 3.15], [9.85, 0.9, 5.87], [13.59, 0.18, 7.56], [9.55, 1.16, 0.15], [2.62, 13.1, 6.64], [6.39, 8.3, 0.34], [8.76, 10.6, 11.45], [6.81, 14.36, 6.74], [5.6, 10.34, 8.45], [11.62, 4.05, 12.25], [9.61, 1.53, 12.24]]}}, "density": {"method": "The volume that VASP's r²SCAN+rVV10 gave after the learned potential's quench.", "known_error": "It was about 4% under the measured density in 32 chalcogenide glasses and films.", "g_per_cm3": 5.65}, "thermal_conductivity": {"method": "Calculated by the harmonic theory of Allen and Feldman, in r²SCAN+rVV10 without spin, by our plane-wave PAW DFT code. That relaxed the cell's atoms again at its volume, to 0.003 eV/Å, and found its force constants by perturbation theory, at 300 eV and Γ. They were interpolated to 4×4×4 wavevectors. The long-ranged forces of the Born charges are left out in this cell, and the levels there are smeared by 0.05 eV. A mode's diffusivity sums its couplings to the others by the heat flux, and we gave that sum's delta function a Gaussian's standard deviation of 0.27 meV, which is four spacings of the lower half of the modes. The modes have Bose–Einstein statistics, and the structure is frozen at every temperature. Anharmonicity, the long free paths of sound waves, any electrons' heat and a film's interfaces are left out.", "known_error": "It usually reads low, and it failed its check on changes. For about 35 chalcogenide glasses and films at room temperature, it gave a median of about 0.75 of the measured value, and 0.6 to 1.15 for eight in ten. Most bulk selenides read about 0.7, as did Ge₂Sb₂Te₅, the best-measured film, while one laboratory's films and two Te-rich glasses mostly read high. It followed the changes among bulk Ge–Ga–Se glasses, but among like tellurides it did worse than assuming none. Other temperatures are unchecked, and many such glasses soften or crystallise below 600 K.", "cautions": ["Some of these results are doubtful; see the notes after them."], "at_300_k_w_per_m_k": 0.149, "along_x_y_and_z_at_300_k_w_per_m_k": [0.142, 0.148, 0.158], "by_temperature_w_per_m_k": {"100 K": 0.141, "150 K": 0.146, "200 K": 0.148, "250 K": 0.149, "300 K": 0.149, "400 K": 0.15, "500 K": 0.15, "600 K": 0.15}, "notes_on_the_results": {"cautions": ["In this cell, some interpolated modes away from Γ are imaginary, and are left out.", "Its response to a field was very uneven, or off by over 10% by the program's estimate, so it was run again without the field."]}}, "notes_on_the_results": {"remarks": ["1 of the 6 melts ended with crystallites or stacked layers, and is left out."]}, "run_times": ["r²SCAN+rVV10 relaxation, perturbation theory with a field and Allen–Feldman sums in our DFT code (100 atoms): 2,988 s on 16 vCPUs (AMD EPYC).", "r²SCAN+rVV10 relaxation, perturbation theory and Allen–Feldman sums in our DFT code (100 atoms): 3,504 s on 16 vCPUs (AMD EPYC)."]}